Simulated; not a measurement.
{"formula": "Ba2SrO3", "space_group": "Immm", "property": "orbital make-up of the electronic states", "method": {"name": "r²SCAN, with Löwdin's projections of the states", "program": "our DFT code", "known_error": "In our tests on 61 crystals, our DFT code and VASP agreed within 0.05 eV on a centre and 1 point on a share nine times in ten, but another choice of orbitals often changes a share by 10 to 60% of itself, and typically moves a centre by 0.1 eV, or by 0.3 for an early metal's d and 0.7 for a metal's p."}, "notes": ["Our DFT code projects the states on free atoms' orbitals, made orthogonal by Löwdin's method, and our own script averages over energy, so counts and shares are approximate.", "A shell's centre is the mean energy of the middle 80% of its filled states, over all its element's atoms, and its marks are the means around their 10% and 90% points. Its count includes its share of the bonds, so a formally empty shell has one too.", "What a shell has below the lowest energy that is counted, as in the 2s bands of N, O and F, is left out, so its count can be short.", "Energies are from the valence-band top, and states are counted down to −12 eV, or −17 for Ba 5p. A shell may have gaps between its marks, so its centre is a mean and needn't be a level. Weight in a distant band can pull a mark far out, and the centre too.", "The shares of the highest filled and the lowest empty state are means over any states that are degenerate with them. Those within 0.3 eV can differ, since a flatter band nearby can outweigh that state.", "The rest of the states lies in shells that aren't named, such as most elements' outer s, or in no orbital, as between the atoms. Most metals' empty p shells aren't projected on, so their neighbours' counts and shares take in part of that weight.", "The empty d shells of Ba and Sr are projected on for the shares, and not for the counts.", "The d shells of Ba and Sr are wide enough to take in part of the neighbours' states, so their weight in the filled states can be too high.", "These states are calculated without spin–orbit coupling, which would split Ba 5p.", "The remaining notes are on the crystal's structure and ground state.", "The gap in r²SCAN is typically 20 to 30% too narrow, by our tests."], "values": {"filled_shells": {"Ba 5p": {"electrons_per_atom": 5.9, "centre_eV": -11.0, "lower_mark_eV": -11.6, "upper_mark_eV": -10.5}, "O 2p": {"electrons_per_atom": 5.4, "centre_eV": -1.0, "lower_mark_eV": -1.7, "upper_mark_eV": -0.4}}, "shares_within_0.3_eV_of_the_valence_band_top_percent": {"O 2p": 88, "Sr 4d": 2, "Ba 5d": 2, "the rest": 8}, "shares_within_0.3_eV_of_the_conduction_band_bottom_percent": {"Ba 5d": 77, "Sr 4d": 21, "O 2p": 1, "the rest": 1}, "shares_of_the_highest_filled_state_percent": {"O 2p": 91, "the rest": 9}, "shares_of_the_lowest_empty_state_percent": {"Ba 5d": 80, "Sr 4d": 18, "the rest": 1}}, "structure": {"cell": {"a": 3.813, "b": 5.417, "c": 11.556}, "sites": [["Ba", "4i", 0, 0, 0.3346], ["Sr", "2a", 0, 0, 0], ["O", "2d", 0.5, 0, 0.5], ["O", "4j", 0.5, 0, 0.154]], "relaxed_in": "r²SCAN", "starting_structure": "a calculated one from the Alexandria database"}, "ground_state": {"method": "r²SCAN", "program": "our DFT code", "energy_above_hull_meV_per_atom": 21, "magnetic_order": "none"}, "notes_on_the_results": {"notes": ["The highest energy at which Ba 5p holds most of the states is −10.53 eV, and the next band begins 8.35 eV above that."]}, "run_times": {"this_property": ["Our DFT code, r²SCAN single point with density of states, 2 runs (6 atoms, 7×7×7 k-mesh, 15×15×15 k-mesh for the density of states): 13 s each on 16 vCPUs (AMD EPYC).", "Of these, the runs added for the analysis of the shells (methods run: r²SCAN) used 3.5 vCPU-minutes.", "Of these, the runs added for the analysis of the band edges (methods run: r²SCAN) used 3.5 vCPU-minutes.", "A calculation may also rest on runs that weren't added for it."]}}